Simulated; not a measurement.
{"formula": "ScZn2In", "space_group": "Amm2", "property": "orbital make-up of the electronic states", "method": {"name": "r²SCAN, with Löwdin's projections of the states", "program": "our DFT code", "known_error": "In our tests on 61 crystals, our DFT code and VASP agreed within 0.05 eV on a centre and 1 point on a share nine times in ten, but another choice of orbitals often changes a share by 10 to 60% of itself, and typically moves a centre by 0.1 eV, or by 0.3 for an early metal's d and 0.7 for a metal's p."}, "notes": ["Our DFT code projects the states on free atoms' orbitals, made orthogonal by Löwdin's method, and our own script averages over energy, so counts and shares are approximate.", "A shell's centre is the mean energy of the middle 80% of its filled states, over all its element's atoms, and its marks are the means around their 10% and 90% points. Its count includes its share of the bonds, so a formally empty shell has one too.", "In our tests against measurement (in arXiv:1505.05245 and arXiv:2007.11150), r²SCAN put the d states of Zn and Cd 1.6 to 3.2 eV too high.", "Energies are from the Fermi level, and states are counted down to −17 eV. A shell may have gaps between its marks, so its centre is a mean and needn't be a level. Weight in a distant band can pull a mark far out, and the centre too.", "Densities of states are of both spins, and are converged to about 5%, except beside narrow peaks and in dips. Those at the Fermi level are averaged over about 0.1 eV, so beside a steep edge they take in its tail.", "The rest of the states lies in shells that aren't named, such as most elements' outer s, or in no orbital, as between the atoms. Most metals' empty p shells aren't projected on, so their neighbours' counts and shares take in part of that weight.", "The d shell of Sc is wide enough to take in part of the neighbours' states, so its weight in the filled states and at the Fermi level can be too high.", "These states are calculated without spin–orbit coupling, which would split In 5p."], "caution": "The crystal's structure or ground state is in some doubt; see the notes after the results.", "structure": {"cell": {"a": 4.475, "b": 6.513, "c": 10.091}, "sites": [["Sc", "2a", 0, 0, 0], ["Sc", "2b", 0.5, 0, 0.2893], ["Zn", "2a", 0, 0, 0.4538], ["Zn", "2b", 0.5, 0, 0.8169], ["Zn", "4d", 0, 0.2132, 0.7458], ["In", "4e", 0.5, 0.2229, 0.557]], "relaxed_in": "r²SCAN", "starting_structure": "a calculated one from the Open Quantum Materials Database"}, "values": {"filled_shells": {"Sc 3d": {"electrons_per_atom": 2.2, "centre_eV": -1.77, "lower_mark_eV": -5.3, "upper_mark_eV": -0.3}, "Zn 3d": {"electrons_per_atom": 10.0, "centre_eV": -7.59, "lower_mark_eV": -7.9, "upper_mark_eV": -7.2}, "In 5s": {"electrons_per_atom": 1.3, "centre_eV": -6.21, "lower_mark_eV": -9.1, "upper_mark_eV": -2.6}, "In 5p": {"electrons_per_atom": 2.9, "centre_eV": -3.23, "lower_mark_eV": -7.2, "upper_mark_eV": -0.8}}, "states_at_the_fermi_level_per_eV_per_atom": 0.35, "mean_states_per_eV_per_atom_in_ranges_from_the_fermi_level": {"−1.5 to 0 eV": 0.43, "−0.3 to 0 eV": 0.37, "0 to 0.3 eV": 0.39, "0 to 1.5 eV": 0.46}, "shares_at_the_fermi_level_percent": {"Sc 3d": 55, "In 5p": 19, "In 5s": 1, "Zn 3d": 1, "the rest": 23}, "states_at_the_fermi_level_per_eV_per_atom_of_its_element": {"Sc 3d": 0.77, "Zn 3d": 0.008, "In 5s": 0.017, "In 5p": 0.27}}, "ground_state": {"method": "r²SCAN", "program": "our DFT code", "energy_above_hull_meV_per_atom": 77, "magnetic_order": "none"}, "notes_on_the_results": {"notes": ["Within 1.5 eV of the Fermi level the density of states, per eV and atom and averaged over about 0.1 eV, is highest (0.61) at the upper end of that range. Within 1.5 eV of the Fermi level it is lowest (0.29) at +1.10 eV.", "The remaining notes are on the crystal's structure and ground state.", "The crystal's relaxation moved far from the starting structure."]}, "run_times": {"this_property": ["Our DFT code, r²SCAN single point with density of states (8 atoms, 392 k-points, 2,160-point k-mesh for the density of states): 69 s on 16 vCPUs (Intel Xeon)."]}}